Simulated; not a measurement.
{"formula": "C13H19F2NO5", "space_group": "P-1", "property": "spin–orbit splittings at the band edges", "method": {"name": "r²SCAN with spin–orbit coupling", "program": "dft", "known_error": "In our tests on 11 semiconductors with no atom heavier than tellurium, r²SCAN's split-off energies were typically 5% under the measured ones (in Carrier and Wei, arXiv:cond-mat/0403409), while its gaps are usually too narrow, and its spin splittings have had only one test against measurement (Sakano et al., arXiv:1205.3005)."}, "notes": ["The bands, and so the gap, were made self-consistent with spin–orbit coupling, with no atom moved.", "The crystal has an inversion, which with time reversal keeps every level twofold, so no band's spins are split.", "Coordinates of k are in the reciprocal axes of the conventional cell.", "The remaining notes are on the crystal's structure and ground state.", "In a crystal of molecules, the gap in r²SCAN+rVV10 was typically 35 to 45% narrower than by G₀W₀ in our tests."], "values": {"r²SCAN_gap_without_the_coupling_eV": 3.39, "r²SCAN_gap_with_the_coupling_eV": 3.39, "valence_top_at": "zone-boundary point k = (0.5, 0, 0)", "conduction_bottom_at": "Γ", "valence_spin_splitting_meV": 0, "valence_spin_splitting_coefficient_α_eV_Å": 0, "conduction_spin_splitting_meV": 0, "conduction_spin_splitting_coefficient_α_eV_Å": 0}, "structure": {"cell": {"a": 5.677, "b": 9.784, "c": 12.951, "alpha": 91.79, "beta": 94.58, "gamma": 94.93}, "sites": [["C", "2i", 0.0101, 0.2388, 0.263], ["C", "2i", 0.0681, 0.7599, 0.6266], ["C", "2i", 0.1463, 0.2375, 0.4523], ["C", "2i", 0.201, 0.207, 0.99], ["C", "2i", 0.2044, 0.6377, 0.6002], ["C", "2i", 0.2099, 0.0983, 0.9057], ["C", "2i", 0.2425, 0.8869, 0.6147], ["C", "2i", 0.2312, 0.6769, 0.2694], ["C", "2i", 0.3444, 0.823, 0.287], ["C", "2i", 0.4071, 0.5761, 0.2465], ["C", "2i", 0.4539, 0.8897, 0.1933], ["C", "2i", 0.4463, 0.5424, 0.1401], ["C", "2i", 0.4703, 0.4807, 0.6735], ["H", "2i", 0.0921, 0.2383, 0.5311], ["H", "2i", 0.0344, 0.0642, 0.8695], ["H", "2i", 0.1408, 0.7757, 0.7957], ["H", "2i", 0.0842, 0.1662, 0.0467], ["H", "2i", 0.1179, 0.3329, 0.2476], ["H", "2i", 0.1169, 0.1526, 0.2522], ["H", "2i", 0.1303, 0.2992, 0.9593], ["H", "2i", 0.0892, 0.6759, 0.2074], ["H", "2i", 0.1565, 0.9793, 0.632], ["H", "2i", 0.153, 0.6532, 0.3419], ["H", "2i", 0.2338, 0.1442, 0.4392], ["H", "2i", 0.2743, 0.3262, 0.4459], ["H", "2i", 0.2783, 0.6006, 0.7576], ["H", "2i", 0.2969, 0.8911, 0.5358], ["H", "2i", 0.2989, 0.0111, 0.9344], ["H", "2i", 0.3491, 0.5706, -0.0021], ["H", "2i", 0.3755, 0.2339, 0.0303], ["H", "2i", 0.4015, 0.8854, 0.6681], ["H", "2i", 0.5033, 0.4549, 0.5942], ["O", "2i", 0.2351, 0.6023, 0.5116], ["O", "2i", 0.3084, 0.5988, 0.0699], ["O", "2i", 0.3548, 0.9718, 0.1418], ["O", "2i", 0.3384, 0.1558, 0.8207], ["O", "2i", 0.4015, 0.5351, 0.8845], ["N", "2i", 0.3094, 0.574, 0.6839], ["F", "2i", 0.1761, 0.9048, 0.3164], ["F", "2i", 0.4857, 0.1728, 0.632]], "relaxed_in": "r²SCAN+rVV10", "starting_structure": "a measured one from the Crystallography Open Database"}, "ground_state": {"method": "r²SCAN+rVV10", "program": "dft", "energy_above_hull_meV_per_atom": 190, "magnetic_order": "none"}, "notes_on_the_results": {"notes": ["Without the coupling, neither edge is a threefold level that lies clear of the other bands, so no split-off energy is given.", "The remaining notes are on the crystal's structure and ground state.", "Its volume ends 7% smaller than in the measured structure from which it began. The calculation leaves out thermal and zero-point expansion."]}, "run_times": {"this_property": ["r²SCAN single point, 2 runs (80 atoms): 11 s (16 k-points) and 23 s (60 k-points) on 16 vCPUs (AMD EPYC).", "r²SCAN single point with band energies, 2 runs (80 atoms, 16 k-points): 21 s (bands at 30 k-points) and 26 s (bands at 81 k-points) on 16 vCPUs (AMD EPYC).", "r²SCAN+SOC single point with band energies (80 atoms, 16 k-points, with a search for the band edges over many further k-points): 34 s on 16 vCPUs (AMD EPYC).", "Together these used 31 vCPU-minutes."]}}